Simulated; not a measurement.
{"formula": "MgTe2O5", "space_group": "Pbcn", "property": "point defect", "of": {"defect": "C on O's site", "site": ["O", "4c", 0, 0.4372, 0.25]}, "method": {"name": "HSE06 supercell at one k-point, with the atoms held where r²SCAN left them after a search in PBEsol, and corrected for its size", "program": "VASP 6.6.1, with our DFT code for the band gap and the permittivities, and pydefect 0.10.1 for the correction", "known_error": "Only two deep acceptors' levels were checked, which were 0.06 and 0.13 eV deeper than measured; it binds localised holes less deeply than our study in r²SCAN, by up to 2 eV in the widest gaps."}, "notes": ["The remaining notes are on the crystal's structure and ground state.", "The gap in r²SCAN is typically 20 to 30% too narrow, by our tests."], "caution": "Some of these results are doubtful; see the notes after them.", "structure": {"cell": {"a": 7.291, "b": 10.697, "c": 5.988}, "sites": [["Mg", "4c", 0, 0.0574, 0.25], ["Te", "8d", 0.1347, 0.3455, 0.009], ["O", "4c", 0, 0.4372, 0.25], ["O", "8d", 0.1485, 0.066, 0.5504], ["O", "8d", 0.1897, 0.2051, 0.1832]], "relaxed_in": "r²SCAN", "starting_structure": "a measured one from the Crystallography Open Database"}, "values": {"host_band_gap_eV": 3.37, "stable_charges": [4, 2, -2], "further_charges_may_be_stable": true, "transition_levels": [{"charges": "+4/+2", "above_valence_band_eV": 0.45, "below_conduction_band_eV": 2.91}, {"charges": "+2/-2", "above_valence_band_eV": 1.3, "below_conduction_band_eV": 2.07}]}, "ground_state": {"method": "r²SCAN", "program": "our DFT code", "energy_above_hull_meV_per_atom": 10, "magnetic_order": "none"}, "notes_on_the_results": {"notes": ["Charges from +4 to −2 were calculated, in a supercell of 128 atoms whose images lie 12.9 Å apart. There, at one mean-value k-point, away from Γ, VASP relaxed 25 defect structures with PBEsol, and then, with r²SCAN, the best at each charge that the defect held. A relaxation stops, often at its first step in the second functional, once it is predicted to gain under 4 meV more in the first or 8 meV in the second, and that gain is counted. One that runs out of steps may have up to 50 meV left. The size correction (after Kumagai and Oba) uses a static permittivity of 8 to 21 by axis. Of three sites it is on the one that is lowest at a charge of −2, by 1.08 and 2.24 eV in PBEsol. Its other charges were started only there, and on another site its levels may differ.", "VASP then ran HSE06 on eight of the defect's structures and on the perfect cell, with the atoms held. Those are the states that were stable in r²SCAN or might become so, and the hybrid hasn't tested any other charge. The valence-band top is the perfect cell's highest level, moved by r²SCAN's step from its k-point to the true top, and the gap of 3.4 eV is HSE06's by our DFT code. These values leave out spin–orbit coupling, which narrows the ground state's gap by 0.05 eV.", "As the Fermi level rises through the gap, the defect's charge goes from +4 to +2, then −2. (+4/+2) lies 0.45 eV above the valence-band top and 2.91 eV below the conduction-band bottom. It takes more than one electron at once, but there the charge +3 lies 0.09 eV higher, so near that a negative U isn't shown. (+2/−2) lies 1.30 eV above the valence-band top and 2.07 eV below the conduction-band bottom. It takes more than one electron at once (negative U), and there the charge +1 lies 0.11 eV higher, 0 lies 0.71 eV higher and −1 lies 0.03 eV higher.", "Counting from the valence-band top, the study from r²SCAN's energies, in the same gap, has (+4/+2) at 0.31 eV; (+2/−1) at 1.18 eV; (−1/−2) at 1.34 eV. That study's energy at a charge of −1 isn't plain r²SCAN's, whose self-interaction tends to spread a carrier. The trapped hole's energy is taken from its orbital, as calculated in the same structure without that carrier.", "At a charge of −2, it has 3 Te at 2.06 to 2.19 Å, where O had 2 Te at 2.00 Å, and lies 0.4 Å off the site. At a charge of +2, it has 1 O at 1.21 Å, where O had 2 Te at 2.00 Å (of which 2 Te are now 2.34 to 3.24 Å away), and lies 1.4 Å off the site, and one Te atom has moved 1.1 Å away from the defect's site. At a charge of +4, it has 1 O at 1.14 Å, where O had 2 Te at 2.00 Å (of which 2 Te are now 3.08 to 3.21 Å away), and lies 1.2 Å off the site, and one Te atom has moved 1.7 Å away from the defect's site.", "At a charge of +1, HSE06 leaves a force of 1.5 eV/Å, net of any in the perfect cell, on an atom of a localised state that misses being stable by 0.11 eV, so that state might gain up to some tenths of an eV by relaxing. With self-interaction taken out, the study in r²SCAN traps a hole 1.34 eV from the valence-band top, at a charge of −1. Methods can differ by half an eV or more on such a carrier, even on one structure.", "No charge more positive than +4 was calculated, though it may reach one, so a level may be missing. Only the nearest neighbours are listed, so longer bonds may be left out.", "HSE06 often makes so wide a gap too narrow, by a few tenths of an eV or, in the widest, by over 2 eV, so levels may lie further from one edge or both than is given, and one just inside the true gap may be missed."]}, "run_times": {"this_property": ["Our DFT code, r²SCAN single point (32 atoms, 24 k-points): 17 s on 4 vCPUs (AMD EPYC).", "Our DFT code, HSE06 single point with band energies (32 atoms, 24 k-points, bands at 1 k-point): 3.0 min on 16 vCPUs (AMD EPYC).", "Our DFT code, r²SCAN single point with band energies (32 atoms, 54 k-points, bands at 4 k-points): 11 s on 16 vCPUs (AMD EPYC).", "Our DFT code, r²SCAN DFPT Γ-point phonons, permittivity and Born charges with their ground state (32 atoms, 36 k-points, further k-points of its own for the field's response): 3.0 min on 16 vCPUs (Intel Xeon).", "pydefect, finite-size charge corrections, 43 runs: 2 to 6 s each on 4 vCPUs, summing to 1.9 min.", "Its runs, timed or not, include those on the perfect crystal, and the semilocal search for the defect's structures."]}}